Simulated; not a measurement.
{"formula": "Cs3AcNp2Te6", "space_group": "C2/m", "property": "relaxed structure and formation energy", "method": {"name": "r²SCAN+rVV10", "program": "dft", "known_error": "On compounds of Pa to Cm in our tests, with or without rVV10, it missed over 50 measured formation enthalpies by 0.07 to 0.08 eV per atom and 147 volumes by 2.2% on average. Its competing phases and elements may have used any of our builds."}, "notes": ["A learned potential took the relaxation's first steps, and DFT finished it. No distortion of lower symmetry was looked for, except any that an order of spins or orbitals brings, so the crystal may be unstable against one.", "In our tests the cohesive energies of Th to Cm missed by up to 1 eV per atom.", "A label such as Cs1 counts that element's sites, in the structure's order.", "The formation energy is relative to bcc Cs, fcc Ac, α-Np and trigonal Te.", "Our list of phases has no other structure of this formula, so none was compared.", "A partly filled 5f shell has several states in r²SCAN, and a calculation can end in one that is up to 0.1 eV per atom above the lowest, with another gap and another ranking of the magnetic orders.", "The moments on neptunium are the spins alone, without the orbital moment, which opposes the spin and is usually as large or larger. The real moments on neptunium, and their order, may be quite different, or they may vanish.", "Actinium and neptunium have no stable isotopes, so this crystal is radioactive.", "With moments on an open 5f shell, the gap in r²SCAN+rVV10 was typically one to two thirds of HSE06's in our tests, both without spin–orbit coupling, which may narrow them.", "r²SCAN+rVV10 can choose the wrong magnetic order, or give one to a crystal that really has none."], "caution": "Some of these results are doubtful; see the notes after them.", "structure": {"cell": {"a": 8.148, "b": 14.143, "c": 9.285, "beta": 107.18}, "sites": [["Cs", "2a", 0, 0, 0], ["Cs", "4g", 0, 0.3374, 0], ["Ac", "2d", 0, 0.5, 0.5], ["Np", "4h", 0, 0.1673, 0.5], ["Te", "4i", 0.2193, 0, 0.6968], ["Te", "8j", 0.2394, 0.3274, 0.6992]], "relaxed_in": "r²SCAN+rVV10", "before_relaxation": {"source": "a calculated one from the Alexandria database", "space_group": "C2/m", "cell": {"a": 8.194, "b": 14.192, "c": 9.342, "beta": 107.02}, "sites": [["Cs", "2a", 0, 0, 0], ["Cs", "4g", 0, 0.337, 0], ["Ac", "2d", 0, 0.5, 0.5], ["Np", "4h", 0, 0.1671, 0.5], ["Te", "4i", 0.2159, 0, 0.693], ["Te", "8j", 0.2392, 0.3259, 0.6946]]}}, "values": {"formation_energy_eV_per_atom": -1.552, "energy_above_hull_meV_per_atom": 6, "cohesive_energy_eV_per_atom": 4.14, "band_gap_eV": 0.99, "gap_is_direct": false, "least_direct_gap_eV": 1.2, "density_g_per_cm3": 6.06, "volume_Å3_per_atom": 42.59, "magnetic_order": "ferromagnetic", "kind_of_order_is_decided_in_this_method": false, "net_moment_μB_per_formula_unit": 8.0, "dimensions_of_bonding": 3, "is_polar": false, "nearest_neighbours_Å": {"Np–Te": 3.19, "Ac–Te": 3.32, "Cs–Te": 3.75}, "neighbours": {"Cs1": "6 Te (2 at 3.75 and 4 at 3.84 Å) [CsTe₆ octahedron, angles 75 to 105°]", "Cs2": "6 Te (2 at 3.77, 2 at 3.83 and 2 at 3.85 Å) [CsTe₆ octahedron, angles 75 to 106°]", "Ac": "6 Te at 3.32 Å [AcTe₆ octahedron, angles 85 to 95°]", "Np": "6 Te (2 at 3.19 and 4 at 3.20 Å) [NpTe₆ octahedron, angles 84 to 93°]", "Te1": "2 Np at 3.19 Å, 1 Ac at 3.32 Å and 3 Cs (1 at 3.75 and 2 at 3.83 Å)", "Te2": "2 Np at 3.20 Å, 1 Ac at 3.32 Å and 3 Cs (1 at 3.77, 1 at 3.84 and 1 at 3.85 Å)"}, "lowest_mixture_of_other_formulas": [{"formula": "CsNpTe2", "space_group": "P6_3/mmc", "share_of_atoms": 0.667, "formation_energy_eV_per_atom": -1.447, "structure_is_from": "Alexandria"}, {"formula": "CsAcTe2", "space_group": "R-3m", "share_of_atoms": 0.333, "formation_energy_eV_per_atom": -1.78, "structure_is_by_analogy": true}], "energy_above_that_mixture_meV_per_atom": 6}, "notes_on_the_results": {"notes": ["The hull is built from a list of measured and predicted phases of these elements, in the same method. Most of those were relaxed by a learned potential and then loosely by DFT, which in a few left the potential's cell as it was. Where a further search of such a phase's structure and magnetic order ended lower and lowers the hull, that result counts.", "Through its 6 Te, Ac shares edges with 6 Np. Through its 6 Te, Np shares edges with 3 Ac and 3 Np. That count leaves out Cs.", "The magnetic order is undecided, since the states that were compared may fill their orbitals differently.", "The band gap is indirect, from Γ to the zone-boundary point k = (0, 1, 0). Both edges of the gap belong to the majority spin. The least direct gap within one spin lies at the zone-boundary point k = (0, 1, 0). Spin–orbit coupling, which is left out, splits the 5f bands of neptunium, and may change the band gap markedly. Here k is in the reciprocal axes of the conventional cell.", "Its bands and formation energy have no values with spin–orbit coupling, since the further runs for that didn't find the crystal's gap again, even without the coupling. In r²SCAN+rVV10 their gaps are 0.35 eV with it and 0.87 eV without it, on their own k-mesh."]}, "run_times": {"relaxation_and_ground_state": ["The learned potential PET-OMat, first guess at the structure, which DFT may not use (12 atoms): 7 s on 4 vCPUs (AMD EPYC).", "r²SCAN+rVV10 single point, 6 runs (12 atoms, spin-polarised): from 1.9 min to 3.4 min (both of those: 3×3×3 k-mesh, light settings) on 4 vCPUs (Intel Xeon), summing to 14 min.", "r²SCAN+rVV10 single point, 8 runs (24 atoms, 12 k-points, spin-polarised, light settings): 46 s to 1.8 min each on 16 vCPUs (Intel Xeon), summing to 8.9 min.", "r²SCAN+rVV10 single point, 2 runs (24 atoms, 48 k-points, spin-polarised): 9.6 to 32 min each on 32 vCPUs (Intel Xeon).", "r²SCAN+rVV10 relaxation, with its SCF unconverged, 5 runs (spin-polarised): from 5.7 min (12 atoms, 3×3×3 k-mesh, 3 steps) to 18 min (24 atoms, 48 k-points) on 16 vCPUs (Intel Xeon), summing to 58 min.", "r²SCAN+rVV10 relaxation, 4 runs (spin-polarised): from 9.1 min (24 atoms, 48 k-points, 2 steps) to 52 min (24 atoms, 12 k-points, 9 steps) on 16 vCPUs (Intel Xeon), summing to 97 min.", "r²SCAN+rVV10 relaxation, 6 runs (spin-polarised): from 12 min (12 atoms, 96 k-points, 2 steps) to 70 min (24 atoms, 12 k-points, 7 steps) on 32 vCPUs (Intel Xeon), summing to 3.3 h.", "r²SCAN+rVV10 single point with band energies, 4 runs (12 atoms, spin-polarised): from 70 s (3×3×3 k-mesh, bands at 11 k-points) to 9.3 min (96 k-points, bands at 17 k-points) on 16 vCPUs, summing to 15 min.", "r²SCAN+rVV10 single point with band energies (12 atoms, 96 k-points, bands at 97 k-points, spin-polarised): 6.7 min on 32 vCPUs (Intel Xeon).", "r²SCAN+rVV10+SOC single point with band energies, 2 runs (12 atoms, 3×3×3 k-mesh): 6.2 min (bands at 11 k-points) and 26 min (with a search for the band edges over many further k-points) on 16 vCPUs (Intel Xeon).", "Together these used 189 vCPU-hours."]}}